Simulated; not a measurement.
{"fragment": "Me-amd", "formula": "C4H9N2", "abbreviations": {"Me-amd": "N,N'-dimethylacetamidinate, C4H9N2"}, "face": "Co(0001)", "about": "Part of a network of reactions for the thermal atomic layer deposition of Co on itself. The slab was cut from the crystal at rev-vdW-DF2's lattice (a = 2.478, c = 4.003 Å), and is 6.0 Å thick, with its lowest 50% of atoms held. It's a magnet in rev-vdW-DF2, with up to 1.7 μB on an atom, and the learned potentials that proposed its structures take no spin. In rev-vdW-DF2's tests of this slab with Cl, CO and an adatom, a finer k-mesh than the energies' moved an energy of adsorption by up to 0.02 eV (1.2%), a wider cell (where the site was the same) by 0.01 eV (0.7%), and more held layers by 0.02 eV (0.9%), where the percentages are of those energies' mean size. r²SCAN+rVV10 makes the clean slab a stronger magnet than rev-vdW-DF2 does (1.80 μB an atom against 1.67), and can stand apart on it: counted from CH₄ and H₂, it puts a C atom 0.67 eV higher, against at most 0.13 on the pure metals without spin.", "method": "Plane-wave PAW DFT. rev-vdW-DF2 made the structures and vibrations, from starts that learned potentials proposed, and r²SCAN+rVV10, optB88-vdW and RPBE are single points on those structures. optB88-vdW is close kin to rev-vdW-DF2, so their agreement shows little, and RPBE has no dispersion, so it binds large fragments too weakly. A star marks what is adsorbed. Each fragment is alone in its cell on a clean face, where a film that grows is crowded and rough. Energies are electronic, with no zero-point energy unless they say so. The slab is Co64, with its lowest 32 atoms held, in a cell of 0.85 nm² by 25 Å, with a dipole correction. Its k-mesh is 2×2 shifted for structures and 3×3 shifted for energies, which are extrapolated from a Gaussian smearing of 0.2 eV. Each energy had a search for lower electronic states. rev-vdW-DF2's also tested for a magnet, and the other methods have spin only where it found one. Free molecules and solids were relaxed in rev-vdW-DF2 too, in cells and meshes of their own, and each method has one cutoff for them and the slab. Atoms count as bonded within 1.22 times the sum of their covalent radii plus 0.1 Å, and hollows of different stacking aren't told apart. Wavenumbers are with the slab held still, so by the reduced mass the stretch of a bond to one of its atoms is too low, by up to about half where that atom is much the lighter.", "search": "The learned potential PET-MAD relaxed 112 starts, which were made by docking it at random sites. It then tried 96 changes to the lowest. Another learned potential relaxed 144 more starts. DFT relaxed 5 of the proposed structures.", "known_errors": ["Against 9 binding energies of H, O and small molecules on Ru, Rh and Ir, derived from measurements, the mean absolute error was 0.33 eV (29% of the mean size) in rev-vdW-DF2, 0.49 (43%) in r²SCAN+rVV10, 0.33 (29%) in optB88-vdW and 0.29 (25%) in RPBE. In rev-vdW-DF2, all of them were too strong. RPBE's error is mostly that of NH₃ and two alkanes, which it binds too weakly or not at all. In rev-vdW-DF2, 7 differences between them of over 0.2 eV (0.61 on average) were 25% off, and 100% had the right sign. So rev-vdW-DF2 missed our pass mark (0.2 eV and 25%, with differences under 50% off and 85% right in sign). Trends between faces are barely tested. No measured case had a halogen, a precursor or a large ligand, or was on Mo or a compound.", "A random 75 early fragments were searched again, about three times as hard and from another seed. In rev-vdW-DF2 that found a state over 0.1 eV lower (3% of a mean formation energy) in 6 of them, by at most 0.8 eV. The larger ones among them had had about 50 to 65 starts on PET-MAD, where later ones have 112."], "first_starts_that_became_something_else_on_PET-MAD": {"CH3NC(CH3)NCH2* + H*": 2, "CH3NC(CH3)NCH* + 2 H*": 2}, "formation_energy_eV": {"reaction": "4 CH4(g) + 2 NH3(g) → Me-amd* + 6.5 H2(g)", "rev-vdW-DF2": 3.15, "r²SCAN+rVV10": 3.52, "optB88-vdW": 3.04, "RPBE": 5.42, "range": "2.38 eV, 63% of their mean size (0.48 eV without RPBE)", "signs": "agree"}, "in_rev-vdW-DF2": {"bonded": "N to 2 Co; N to 1 Co", "bonds_to_the_slab_Å": {"N5–Co(s)": [2.11, 2.11], "N11–Co(s)": [1.95]}, "own_bonds_Å": {"C1–N5": 1.47, "N5–C6": 1.37, "C6–C7": 1.5, "C6–N11": 1.32, "N11–C12": 1.46}, "bader_charge_e": -0.47, "bader_charges_e": {"C1": 0.31, "N5": -1.09, "C6": 0.99, "C7": 0.02, "N11": -1.13, "C12": 0.32}, "work_function_eV": {"clean": 5.21, "with_it": 3.62}, "d_band_centre_of_the_bonded_atoms_when_clean_eV": -1.39, "moment_of_the_cell_μB": {"clean": 106.89, "with_it": 106.48}, "largest_move_of_a_slab_atom_Å": 0.12, "wavenumbers_cm-1": "53 69 99 103 110 183 207 222 231 270 318 367 430 520 542 597 798 944 1000 1014 1062 1076 1097 1122 1130 1307 1352 1364 1376 1402 1411 1421 1438 1451 1465 1518 2769 2889 2913 2944 2952 2964 2968 3009 3076", "poses_and_their_eV_above_it_on_the_structures_mesh": [["N to 2 Co; N to 1 Co", 0.0], ["N to 1 Co; N to 2 Co", 0.01], ["N to 2 Co (×2); C to 1 Co", 0.1], ["N to 2 Co (×2); C to 1 Co", 0.54]], "structure_Å": "C1 0.00 0.00 2.58; H2 -0.66 -0.73 3.06; H3 -0.65 0.61 1.91; H4 0.38 0.72 3.33; N5 1.09 -0.64 1.83; C6 2.02 -1.27 2.62; C7 1.81 -1.34 4.10; H8 0.79 -1.66 4.34; H9 1.95 -0.34 4.56; H10 2.51 -2.03 4.58; N11 3.07 -1.82 2.04; C12 4.09 -2.47 2.86; H13 4.47 -1.79 3.64; H14 4.94 -2.74 2.22; H15 3.72 -3.40 3.32; Co(s) 0.57 -1.74 0.11; Co(s) 1.80 0.36 0.12; Co(s) 3.14 -1.81 0.09"}, "run_times": ["a search for a fragment's poses with the learned potential PET-MAD (79 atoms): 673 s on 16 vCPUs (Intel Xeon).", "relaxations with a learned potential, and not DFT (79 atoms): 37 s on one shared H100.", "rev-vdW-DF2 relaxation of a slab, 6 runs (64 to 79 atoms): 82 to 377 s each on 16 vCPUs (AMD EPYC, Intel Xeon).", "rev-vdW-DF2 single point on a slab, with a search for lower electronic states, 3 runs (64 to 79 atoms): 125 to 431 s each on 16 vCPUs (AMD EPYC, Intel Xeon).", "r²SCAN+rVV10 single point on a slab, with a search for lower electronic states, 2 runs (64 to 79 atoms): 278 to 301 s each on 16 vCPUs (AMD EPYC).", "optB88-vdW single point on a slab, with a search for lower electronic states, 2 runs (64 to 79 atoms): 136 to 270 s each on 16 vCPUs (AMD EPYC).", "RPBE single point on a slab, with a search for lower electronic states, 2 runs (64 to 79 atoms): 103 to 185 s each on 16 vCPUs (AMD EPYC).", "rev-vdW-DF2 force constants of an adsorbate by finite differences in the DFT code, 3 runs (79 atoms): 863 to 1,387 s each on 16 vCPUs (AMD EPYC, Intel Xeon)."]}